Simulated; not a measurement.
{"formula": "Sc2Se3", "space_group": "C2/m", "property": "effective masses", "method": {"name": "r²SCAN without spin–orbit coupling or phonons, as the bare bands' conductivity masses, averaged over each edge's carriers at 300 K", "program": "The DFT code and BoltzTraP2 26.3.1", "known_error": "In our tests against HSE06 with spin–orbit coupling, r²SCAN's mean masses were 8% off for the electrons of 12 semiconductors and 13% off for the holes of nine, which were mostly too light."}, "notes": ["A carrier's mass is the harmonic mean over directions.", "The distance to the next band is the least at one k-point, among the states within 0.1 eV of the edge.", "Coordinates of k are in the reciprocal axes of the conventional cell."], "values": {"electron_mass_mₑ": 0.47, "electron_masses_by_direction_mₑ": {"at 33° from the normal to the bc plane": 0.38, "along b": 0.41, "at 33° from c": 0.74}, "electron_density_of_states_mass_mₑ": 0.86, "effective_density_of_conduction_states_at_300_K_per_cm3": 2e+19, "conduction_bottom_at": "zone-boundary point k = (0, 1, 0)", "distance_to_the_next_conduction_band_eV": 0.53, "hole_mass_mₑ": 0.57, "hole_masses_by_direction_mₑ": {"normal to the ab plane": 0.51, "along a": 0.58, "along b": 0.62}, "hole_density_of_states_mass_mₑ": 0.86, "effective_density_of_valence_states_at_300_K_per_cm3": 2e+19, "valence_top_at": "Γ", "distance_to_the_next_valence_band_eV": 0.0}, "structure": {"cell": {"a": 6.67, "b": 11.542, "c": 6.667, "beta": 109.57}, "sites": [["Sc", "2a", 0, 0, 0], ["Sc", "2d", 0, 0.5, 0.5], ["Sc", "4g", 0, 0.3339, 0], ["Se", "4i", 0.2565, 0, 0.7515], ["Se", "8j", 0.2486, 0.3362, 0.7553]], "relaxed_in": "r²SCAN", "starting_structure": "a calculated one from the Alexandria database"}, "ground_state": {"method": "r²SCAN", "program": "dft", "energy_above_hull_meV_per_atom": 0, "magnetic_order": "none"}, "notes_on_the_results": {"notes": ["The remaining notes are on the crystal's structure and ground state.", "At its size, the gap in r²SCAN is typically 20 to 40% too narrow, by our tests, and can be under half the real one."]}, "run_times": {"this_property": ["r²SCAN single point with band energies, 5 runs (10 atoms, 96 k-points): from 5 s (bands at 77 k-points) to 24 s (bands at 320 k-points) on 16 vCPUs, summing to 82 s.", "BoltzTraP2, band interpolation and Boltzmann transport (10 atoms, 5 bands, 587 irreducible k-points): 9 s on 4 vCPUs (AMD EPYC).", "Together these used 22 vCPU-minutes."]}}